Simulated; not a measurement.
{"step": "SiClF3* → SiF3* + Cl*", "face": "Mo₃Si(110)", "about": "Part of a network of reactions for the thermal atomic layer deposition of Mo3Si on itself. The slab was cut from the crystal at rev-vdW-DF2's lattice (a = 4.891 Å), and is 6.7 Å thick, with its lowest 44% of atoms held and Si outermost. In rev-vdW-DF2 it had the lowest surface energy of 15 endings of 5 low-index faces that aren't polar, each in its smallest cell, at chemical potentials midway between those of the film's equilibria with its two neighbouring solids. In rev-vdW-DF2's tests of this slab with Cl, CO and an adatom, a finer k-mesh than the energies' moved an energy of adsorption by up to 0.008 eV (0.5%), a wider cell (where the site was the same) by 0.005 eV (0.3%), and more held layers by 0.05 eV (3.1%), where the percentages are of those energies' mean size.", "method": "Plane-wave PAW DFT in our DFT code. rev-vdW-DF2 made the structures and vibrations, from starts that learned potentials proposed, and r²SCAN+rVV10, optB88-vdW and RPBE are single points on those structures. optB88-vdW is close kin to rev-vdW-DF2, so their agreement shows little, and RPBE has no dispersion, so it binds large fragments too weakly. A star marks what is adsorbed. Each fragment is alone in its cell on a clean face, where a film that grows is crowded and rough. Energies are electronic, with no zero-point energy unless they say so. The slab is Mo48Si24, with its lowest 32 atoms held, in a cell of 1.35 nm² by 25 Å, with a dipole correction. Its k-mesh is 2×2 shifted for structures and 3×3 shifted for energies, which are extrapolated from a Gaussian smearing of 0.2 eV. Each energy had a search for lower electronic states. rev-vdW-DF2's also tested for a magnet, and the other methods have spin only where it found one. Wavenumbers are with the slab held still, so by the reduced mass the stretch of a bond to one of its atoms is too low, by up to about half where that atom is much the lighter. Reactants and products are each at their lowest found, and apart, from runs that aren't among those timed here. For a metal complex that any cycle doses, a whole silane, H2, O2, O3 and N2O, that is only among the forms in which it lands from the gas. Free molecules and solids were relaxed in rev-vdW-DF2 too, in cells and meshes of their own, and each method has one cutoff for them and the slab. Atoms count as bonded within 1.22 times the sum of their covalent radii plus 0.1 Å, and hollows of different stacking aren't told apart.", "search": "The learned potential PET-MAD began 18 scans and 40 guesses with the bonds half made, and refined the lowest, which it also tried at 24 other places. Another learned potential climbed from 32 copies of the lowest tops. DFT tried 4 of the lowest paths, and a lower one may exist. Moves between sites and conformers are taken to be faster than the step. One calculator jumped between all these structures, which is the likely cause of any warning on its trajectory's energy.", "known_errors": ["Against 15 barriers of small molecules on Ru, Rh, Ir and NiAl, derived from measurements (three are those of functionals that match molecular beams, one of them RPBE), the mean absolute error was 0.41 eV (46% of the mean size) in rev-vdW-DF2, 0.50 (55%) in r²SCAN+rVV10, 0.35 (39%) in optB88-vdW and 0.16 (18%) in RPBE. On average rev-vdW-DF2 put the 7 from the gas 0.56 eV (77%) too low, the 5 splittings on the surface 0.29 eV (31%) too low and the 3 recombinations 0.28 eV (22%) too high. In rev-vdW-DF2, 29 differences between them of over 0.2 eV (0.87 on average) were 58% off, and 86% had the right sign. So rev-vdW-DF2 missed our pass mark (0.2 eV and 25%, with differences under 50% off and 85% right in sign). RPBE met it. Trends between faces are barely tested. No measured case had a halogen, a precursor or a large ligand, or was on Mo or a silicide.", "A random 162 steps were searched again on PET-MAD alone, about three times as hard and from another seed. In rev-vdW-DF2 its top was over 0.1 eV lower (about 14% of a typical barrier) in 24, and that much higher in 11. Only 10 of the lower ones were converged saddles that lead to the products, and those were at most 0.5 eV lower.", "As a test of the program alone, VASP made r²SCAN+rVV10 single points on the same structures for 1099 steps of smaller fragments without spin. Its barriers differed from our DFT code's by a mean 0.004 eV (0.6% of their mean size), and by at most 0.03."], "outcome": "The top is a saddle that was converged on DFT's forces, with a negative curvature along its mode. DFT relaxations from its two sides gave the structures before and after it. Those could stop at 0.05 eV/Å, so either may be a shelf and no true minimum.", "top_above_the_reactants_eV": {"rev-vdW-DF2": 0.33, "r²SCAN+rVV10": 0.36, "optB88-vdW": 0.38, "RPBE": 0.72, "range": "0.39 eV, 87% of their mean size (0.05 eV without RPBE)"}, "top_above_the_free_molecule_eV": {"rev-vdW-DF2": 0.06, "r²SCAN+rVV10": 0.03, "optB88-vdW": 0.01, "RPBE": 0.86, "range": "0.85 eV, 354% of their mean size (0.05 eV without RPBE)", "signs": "too near zero to tell"}, "reaction_energy_eV": {"rev-vdW-DF2": -0.75, "r²SCAN+rVV10": -0.6, "optB88-vdW": -0.72, "RPBE": -0.43, "range": "0.32 eV, 51% of their mean size (0.15 eV without RPBE)", "signs": "agree"}, "rates": {"about": "By transition-state theory, at kT/h over the highest in free energy of the top and the two sides, with no tunnelling, diffusion or count of equivalent paths. Where two fragments meet, a constant is per site, and is to be multiplied by both coverages. The adsorbate's atoms vibrate harmonically on a rigid slab, with imaginary modes and those under 50 cm⁻¹ raised to that, which understates the entropy of what is loosely bound.", "°C": [200, 300, 400], "forward": {"rev-vdW-DF2_zero_point_change_to_the_top_eV": -0.03, "rev-vdW-DF2_prefactor_over_the_top_at_300_°C_per_s": "4.5e+11", "log10_rate_constant_per_s": {"rev-vdW-DF2": [8.4, 9.0, 9.4], "r²SCAN+rVV10": [8.1, 8.8, 9.2], "optB88-vdW": [7.9, 8.6, 9.0], "RPBE": [4.3, 5.6, 6.5], "range": [4.1, 3.4, 2.9], "range_without_RPBE": [0.5, 0.4, 0.4]}}, "backward": {"rev-vdW-DF2_zero_point_change_to_the_top_eV": 0.0, "rev-vdW-DF2_prefactor_over_the_top_at_300_°C_per_s": "1.4e+12", "log10_rate_constant_per_s": {"rev-vdW-DF2": [0.5, 2.6, 4.0], "r²SCAN+rVV10": [1.9, 3.7, 5.0], "optB88-vdW": [0.4, 2.4, 3.9], "RPBE": [-0.1, 2.0, 3.5], "range": [2.0, 1.7, 1.5], "range_without_RPBE": [1.5, 1.3, 1.1]}}, "from_the_gas": {"about": "Of an ideal gas that is trapped at every collision, and then either leaves or takes this step, on 15 sites a nm².", "collisions_per_site_and_s_at_10_Pa": [7400.0, 6700.0, 6200.0], "log10_chance_per_collision": {"rev-vdW-DF2": [-4.9, -4.6, -4.4], "r²SCAN+rVV10": [-4.6, -4.3, -4.1], "optB88-vdW": [-4.4, -4.2, -4.1], "RPBE": [-13.5, -11.7, -10.4], "range": [9.1, 7.5, 6.3], "range_without_RPBE": [0.5, 0.4, 0.3]}}}, "in_rev-vdW-DF2": {"apart": {"SiClF3*": "no bond to the slab", "Cl*": "Cl to 1 Mo and 1 Si", "SiF3*": "Si to 1 Mo"}, "along_the_path": {"before": {"eV_against_the_top_on_the_structures_mesh": -0.33, "parting_Si2–Cl5_Å": 2.02, "bonded": "no bond to the slab"}, "top": {"eV_against_the_top_on_the_structures_mesh": 0.0, "parting_Si2–Cl5_Å": 2.14, "bonded": "Si to 1 Si; F to 1 Mo; Cl to 1 Mo"}, "after": {"eV_against_the_top_on_the_structures_mesh": -0.68, "parting_Si2–Cl5_Å": 3.2, "bonded": "Si to 1 Si; Cl to 1 Mo"}}, "at_the_top": {"bonds_to_the_slab_Å": {"Si2–Si(s)": [2.78], "F4–Mo(s)": [2.51], "Cl5–Mo(s)": [2.69]}, "own_bonds_Å": {"F1–Si2": 1.6, "Si2–F3": 1.6, "Si2–F4": 1.64, "Si2–Cl5": 2.14}, "bader_charge_e": -0.31, "bader_charges_e": {"F1": -0.85, "Si2": 2.96, "F3": -0.83, "F4": -0.87, "Cl5": -0.71}, "work_function_eV": {"clean": 4.7, "with_it": 5.08}, "d_band_centre_of_the_bonded_atoms_when_clean_eV": -0.28, "largest_move_of_a_slab_atom_Å": 0.09, "wavenumbers_cm-1": "76i 47 57 70 91 116 159 194 263 302 362 444 712 836 875", "structure_Å": "F1 0.00 0.00 2.86; Si2 0.41 -1.52 2.56; F3 0.43 -2.08 4.06; F4 -0.77 -2.50 1.98; Cl5 2.42 -2.14 2.15; Si(s) 0.64 -0.47 -0.01; Mo(s) -0.87 -2.66 -0.52; Mo(s) 2.29 -2.46 -0.52"}}, "notes": ["SiClF3* is taken as it lands from the gas, with no full bond from its Si to the slab. A form with one may be much lower, and may be the one in which it lands on another face.", "In RPBE the reactant lies above the free molecule at this structure, so that method's rates here mean little."], "run_times": ["a search for a fragment's poses with the learned potential PET-MAD (77 atoms): 643 s on 16 vCPUs (AMD EPYC).", "a search for a step's saddles with the learned potential PET-MAD (77 atoms): 1,928 s on 16 vCPUs (AMD EPYC).", "rev-vdW-DF2 search for a saddle and its ends in our DFT code, with the learned potential PET-MAD choosing the steps, 2 runs (77 atoms): 690 to 1,146 s each on 16 vCPUs (AMD EPYC).", "rev-vdW-DF2 relaxation of a slab in our DFT code (72 atoms): 31 s on 16 vCPUs (AMD EPYC).", "rev-vdW-DF2 single point on a slab in our DFT code, with a search for lower electronic states, 3 runs (72 to 77 atoms): 15 to 408 s each on 16 vCPUs (AMD EPYC).", "r²SCAN+rVV10 single point on a slab in our DFT code, with a search for lower electronic states, 2 runs (72 to 77 atoms): 108 to 202 s each on 16 vCPUs (AMD EPYC).", "optB88-vdW single point on a slab in our DFT code, with a search for lower electronic states, 2 runs (72 to 77 atoms): 43 to 76 s each on 16 vCPUs (AMD EPYC).", "RPBE single point on a slab in our DFT code, with a search for lower electronic states, 2 runs (72 to 77 atoms): 35 to 53 s each on 16 vCPUs (AMD EPYC).", "searches for saddles and their ends with a learned potential, and not DFT (77 atoms): 32 s on one shared H100.", "rev-vdW-DF2 force constants of an adsorbate by finite differences in our DFT code (77 atoms): 682 s on 16 vCPUs (AMD EPYC)."]}